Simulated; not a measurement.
{"formula": "ZnInGaO4", "space_group": "Cmcm", "property": "spin–orbit splittings at the band edges", "method": {"name": "r²SCAN with spin–orbit coupling", "program": "dft", "known_error": "In our tests on 11 semiconductors with no atom heavier than tellurium, r²SCAN's split-off energies were typically 5% under the measured ones (in Carrier and Wei, arXiv:cond-mat/0403409), while its gaps are usually too narrow, and its spin splittings have had only one test against measurement (Sakano et al., arXiv:1205.3005)."}, "notes": ["The bands, and so the gap, were made self-consistent with spin–orbit coupling, with no atom moved.", "The crystal has an inversion, which with time reversal keeps every level twofold, so no band's spins are split.", "Coordinates of k are in the reciprocal axes of the conventional cell.", "The remaining notes are on the crystal's structure and ground state.", "The gap of an oxide of Zn, Cd, In or tetravalent Sn in r²SCAN is often half the real one."], "caution": "The crystal's structure or ground state is in some doubt; see the notes after the results.", "values": {"r²SCAN_gap_without_the_coupling_eV": 1.59, "r²SCAN_gap_with_the_coupling_eV": 1.59, "valence_top_at": "zone-boundary point k = (0, 1, 0)", "conduction_bottom_at": "Γ", "valence_spin_splitting_meV": 0, "valence_spin_splitting_coefficient_α_eV_Å": 0, "conduction_spin_splitting_meV": 0, "conduction_spin_splitting_coefficient_α_eV_Å": 0}, "measured": ["Measured on InGaZnO4 (R-3m): band gap 3.27 eV (powder, optical gap).", "Measured on InGaZnO4 (R-3m): band gap 3.5 eV (single crystal)."], "structure": {"cell": {"a": 5.797, "b": 8.96, "c": 6.419}, "sites": [["Zn", "4c", 0, 0.3383, 0.25], ["In", "4a", 0, 0, 0], ["Ga", "4c", 0, 0.6536, 0.25], ["O", "8f", 0, 0.2367, 0.5119], ["O", "8g", 0.2389, 0.5086, 0.25]], "relaxed_in": "r²SCAN", "starting_structure": "a calculated one from the Alexandria database"}, "ground_state": {"method": "r²SCAN", "program": "dft", "energy_above_hull_meV_per_atom": 62, "magnetic_order": "none"}, "notes_on_the_results": {"notes": ["Without the coupling, neither edge is a threefold level that lies clear of the other bands, so no split-off energy is given.", "The remaining notes are on the crystal's structure and ground state.", "Another structure of this formula, one from the Materials Project in space group R3m, lies 40 meV per atom below the crystal."]}, "run_times": {"this_property": ["r²SCAN+SOC single point with band energies (14 atoms, 60 k-points, with a search for the band edges over many further k-points): 13 s on 16 vCPUs (AMD EPYC)."]}}